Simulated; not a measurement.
{"formula": "Ba3SrMo4O16", "space_group": "P1", "property": "refractive index and optical absorption", "method": {"name": "r²SCAN by independent particles, moved to HSE06's gap, without excitons, local fields, phonons or spin–orbit coupling", "program": "dft", "known_error": "In our tests on 54 crystals with direct gaps over 1.2 eV, it missed the refractive index measured below the gap by 3% on average, while Abbe numbers were about a quarter too high, and absorption near the edge was often only half the measured."}, "notes": ["The onsets share the error of HSE06's gap. In our tests on 35 oxides of early transition metals to which it gave over 4 eV, HSE06's gap was always wider than the measured one, mostly an edge of absorption, by 1.0 eV on average.", "The remaining notes are on the crystal's structure and ground state.", "In a wide-gap oxide of Ti, V, Nb, Ta, Mo or W, the gap in r²SCAN is typically 0 to 15% below the measured edge of absorption, by our tests."], "values": {"refractive_index_at_long_wavelengths": 1.95, "electronic_permittivity": 3.8, "refractive_index_at_589_nm": 1.99, "refractive_index_at_589_nm_by_polarisation": {"at 32° from b": 1.97, "at 4° from a": 2.0, "at 39° from c": 2.0}, "birefringence_at_long_wavelengths": 0.033, "birefringence_at_589_nm": 0.036, "abbe_number": 33, "onset_of_direct_absorption_at_1_per_μm_eV": 5.63, "onset_above_band_gap_eV": 0.14, "onset_of_direct_absorption_at_10_per_μm_eV": 5.76, "direct_absorption_at_589_nm_per_μm": 0, "efficiency_of_an_ideal_solar_cell_0.5_μm_thick_by_direct_absorption_percent": 0.0}, "structure": {"cell": {"a": 5.561, "b": 7.418, "c": 10.814, "alpha": 72.61, "beta": 75.07, "gamma": 68}, "sites": [["Ba", "1a", 0, 0, 0], ["Ba", "1a", 0.0032, 0.5022, 0.4957], ["Ba", "1a", 0.7504, 0.6244, 0.8725], ["Sr", "1a", 0.7507, 0.1268, 0.3742], ["Mo", "1a", 0.2505, 0.3705, 0.1279], ["Mo", "1a", 0.2509, 0.8815, 0.6182], ["Mo", "1a", 0.5009, 0.755, 0.2526], ["Mo", "1a", 0.5023, 0.2474, 0.743], ["O", "1a", 0.0366, 0.1095, 0.5401], ["O", "1a", 0.0513, 0.6073, 0.0522], ["O", "1a", 0.081, 0.1981, 0.1547], ["O", "1a", 0.1098, 0.6926, 0.6445], ["O", "1a", 0.1848, 0.8163, 0.3503], ["O", "1a", 0.19, 0.3037, 0.8444], ["O", "1a", 0.2941, 0.8854, 0.774], ["O", "1a", 0.3152, 0.3676, 0.2806], ["O", "1a", 0.461, 0.7572, 0.0948], ["O", "1a", 0.4605, 0.2431, 0.5867], ["O", "1a", 0.5539, 0.3141, 0.0201], ["O", "1a", 0.5649, 0.8333, 0.5175], ["O", "1a", 0.6545, 0.4285, 0.7215], ["O", "1a", 0.6596, 0.9318, 0.2333], ["O", "1a", 0.6961, 0.5156, 0.3288], ["O", "1a", 0.7055, 0.0152, 0.8218]], "relaxed_in": "r²SCAN", "starting_structure": "a calculated one from the Materials Project"}, "ground_state": {"method": "r²SCAN", "program": "dft", "energy_above_hull_meV_per_atom": 5, "magnetic_order": "none"}, "notes_on_the_results": {"notes": ["Every transition is moved up by 1.08 eV, which makes the least direct gap 5.49 eV, as in HSE06. That is also its band gap.", "The transition across r²SCAN's least direct gap, at Γ, is weak: its Kane energy 2|p|²/m is 0.02 eV, as a mean over polarisations. That is summed over the 2 transitions within about 0.03 eV of the lowest. The first transition at that point whose mean Kane energy is 1 eV or more lies 0.47 eV higher.", "The polarisations' onsets lie close together: their spread, from where one reaches 1 per μm to where all do, is 0.05 eV.", "Up to 12 eV, the mean ε₂, smoothed, has peaks of 7.6 at 6.2 eV, 7.6 at 9.3 eV and 4.2 at 11.2 eV."]}, "run_times": {"this_property": ["HSE06 single point with band energies (24 atoms, 18 k-points, bands at 9 k-points): 66 s on 16 vCPUs (AMD EPYC).", "r²SCAN single point with independent-particle optics, 2 runs (24 atoms, 48 k-points): 37 s (1 k-point for the optics, 85 empty bands) and 20 min (120 empty bands) on 16 vCPUs (AMD EPYC).", "Together these used 5.8 vCPU-hours."]}}